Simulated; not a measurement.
{"formula": "PdN2F3", "space_group": "C2/m", "property": "band gap and magnetic moments under pressure", "method": {"name": "r²SCAN+rVV10, from cells of slightly less and more volume with the shape and atoms relaxed, at 0 K", "program": "dft", "known_error": "In our tests of r²SCAN on nine mostly stiff crystals without moments, the gap's dE/d ln V was on average 1.0 eV from the measured one and its dE/dP 7 meV per GPa, though a soft crystal's error per GPa can be many times that, and those tests say nothing of a magnet's slopes."}, "notes": ["Its molecules, chains or layers are only weakly bound to one another, so the modulus, and any slope per GPa, is rough.", "The remaining notes are on the crystal's structure and ground state.", "Without a U, the gap in r²SCAN+rVV10 of a compound with moments on an open d shell can be several times too narrow.", "r²SCAN+rVV10 can choose the wrong magnetic order, or give one to a crystal that really has none."], "caution": "Some of these results are doubtful; see the notes after them.", "structure": {"cell": {"a": 11.88, "b": 4.107, "c": 7.841, "beta": 115.25}, "sites": [["Pd", "4i", 0.114, 0, 0.1948], ["N", "4i", 0.306, 0, 0.2814], ["N", "4i", 0.4047, 0, 0.3118], ["F", "4i", 0.08, 0, 0.9237], ["F", "4i", 0.1328, 0, 0.4442], ["F", "4i", 0.3858, 0, 0.8142]], "relaxed_in": "r²SCAN+rVV10", "starting_structure": "a calculated one from the Alexandria database"}, "values": {"gap_slope_with_pressure_meV_per_GPa": -36.2, "gap_slope_with_log_volume_eV": 0.63, "least_direct_gap_slope_with_log_volume_eV": 0.75, "log_moment_slope_with_log_volume": 0.4, "hydrostatic_bulk_modulus_GPa": 17.4}, "ground_state": {"method": "r²SCAN+rVV10", "program": "dft", "energy_above_hull_meV_per_atom": 111, "band_gap_eV": 0.57, "magnetic_order": "antiferromagnetic"}, "notes_on_the_results": {"notes": ["With 2% less and more volume (steps of 0.02 in ln V), and the shape and atoms relaxed, in the same magnetic order, the pressure changes by +0.38 and −0.32 GPa, which is a bulk modulus of 17.4 GPa. Each 1% of volume changes a by 0.56%, b by 0.02% and c by 0.51%, and the angles too.", "The r²SCAN+rVV10 gap changes by −13 meV when squeezed and by +12 meV when stretched, so dE/d ln V is 0.63 eV and dE/dP is −36.2 meV per GPa.", "The least direct gap changes by −16 meV when squeezed and by +14 meV when stretched, so its dE/d ln V is 0.75 eV and its dE/dP is −43.0 meV per GPa.", "The integral of the spin density's size, which is 0.13 μB per atom, changes by −0.84% when squeezed and by +0.75% when stretched, so d ln m/d ln V is 0.40.", "A slope of under 1 eV in the volume is within the method's error, so even its sign is unsure.", "The remaining notes are on the crystal's structure and ground state.", "The crystal's relaxation began in space group P-1 with 12 atoms in the primitive cell, and ended within 0.03 Å of the higher symmetry of space group C2/m."]}, "run_times": {"this_property": ["r²SCAN+rVV10 relaxation in a fixed cell, 11 runs (24 atoms, 120 k-points, spin-polarised): from 27 s (2 steps) to 62 s (5 steps) on 16 vCPUs (AMD EPYC), summing to 7.8 min.", "r²SCAN+rVV10 single point with band energies, 3 runs (24 atoms, 120 k-points, bands at 75 k-points, spin-polarised): 23 to 38 s each on 16 vCPUs (AMD EPYC), summing to 90 s.", "Together these used 2.5 vCPU-hours."]}}